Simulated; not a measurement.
{"reaction": "[Fe(C₃H₂O₄)(H₂O)₄] + C₃H₂O₄²⁻ ⇌ [Fe(C₃H₂O₄)₂(H₂O)₂]²⁻ + 2 H₂O", "what": "Binding of C₃H₂O₄²⁻, to give Fe(II) with 2 × malonate, at a net charge of −2", "ligand": {"name": "malonate", "as_a_neutral_molecule": "C₃H₄O₄", "SMILES_without_its_movable_protons,_and_with_its_donors_numbered": "[O-:1]C(=[O:2])CC([O-:3])=[O:4]"}, "about": "An equilibrium in water at 25 °C and infinite dilution, of the sort that decides what wet etches, cleans and polishes dissolve and keep in solution. A complex here has one central atom, and is given in its lowest form found, with whatever number of bound waters that has. Ions and ligands are crossed to fill series, so many of these species would really precipitate, polymerise or react further, or form too slowly to be seen, and none of that is considered.", "series": ["Binding of C₃H₂O₄²⁻, to give M(II) with 2 × malonate, at a net charge of −2", "Binding of L, with a charge of −2, to give Fe(II) with 2 × L, at a net charge of −2", "Binding of C₃H₂O₄²⁻, to give Fe(II) with n × malonate, at a net charge of +2 − 2n"], "method": {"solvent": "There are two models of the water, both inside a continuum. The fuller one gives each solute 12 explicit outer waters, beyond any that are bound to its centre. The other has no outer waters. The continuum has no hydrogen bonds, and hydrates small or highly charged ions too weakly, so without outer waters a reaction that neutralises charge is often too favourable by many powers of ten.", "structures": "The learned potential OrbMol-v2, with a cheap continuum and corrections from DFT, searched the number of bound waters, the donors, the protons' places, the shape and the conformation. The lowest forms were then relaxed in B3LYP-D4 by PySCF, in C-PCM water with SMD's radii, with def2-SVP on H to F, def2-TZVP on heavier atoms (less the main groups' f functions), and diffuse functions on N, chalcogens and halogens. They were ranked by their free energy in ωB97M-V, the main method, less 8 kJ/mol for each bound water, which is our estimate of its gain from outer waters. The lowest was given outer waters, as were any close second and any likely form with one or two more bound waters, which may last only among outer ones. The lowest of those was then taken, by that method and the potential's vibrations, or by DFT's own where those were in doubt. It's used in every method. The model with no outer waters uses the form from which that cluster was begun, which needn't be its own lowest. Except under its clusters, a species is described below as it is with no outer waters.", "outer_waters": "The learned potential searched about 250 arrangements of the outer waters on that form, and B3LYP-D4 relaxed the whole of the likeliest cluster in which the solute keeps its protons and ligands. Its vibrations are from one-sided differences of DFT's forces, less the potential's estimate of their anharmonic error. A solute X has the chemical potential of X(H₂O)₁₂, less that of (H₂O)₁₂ at a twelfth of the liquid's concentration. One minimum so stands for the liquid's many arrangements. Bound waters may come off as it relaxes, which leaves more than 12 outer ones, and those further ones are subtracted at water's own chemical potential. The solute's conformation isn't searched again among the waters, so it may keep an inner hydrogen bond that they would really open. A free ligand, or an ion with only water's ligands, usually has the mean of two or three independent searches. Any CCSD(T) value with outer waters is ωB97M-V's, plus what CCSD(T) changes in the reaction without them, in which each proton is for this counted as H₃O⁺ less H₂O. There is none if a species has another form among the waters.", "free_energies": "All methods share the terms for nuclear motion: a rigid rotor with B3LYP-D4's unscaled harmonic vibrations, from differences of its forces, with Grimme's free-rotor entropy for modes under about 100 cm⁻¹. Small imaginary wavenumbers, which waters' nearly free turns often give, count as real. The terms include the spin's multiplicity and the symmetry number, which for a complex and its clusters is that of its donors on the nearest ideal polyhedron, halved if it's chiral and its ligand isn't. A linear complex has the whole molecule's, if that is larger. Other forms, conformers and orbital degeneracy aren't counted. Solutes are at 1 mol/L, and water is the pure liquid.", "stand_ins": "So it searched again, with a closed-shell element standing in for the centre, for the forms and outer waters of [Fe(C₃H₂O₄)₂(H₂O)₂]²⁻. DFT relaxed both results with the real element, and the second was taken if it was clearly lower or a new form.", "energies": "Final energies are single points by PySCF, in the def2-TZVPD basis with density fitting, in SMD's continuum of water at 25 °C, with SMD18's radii for Br and I and at least 2 Å for each metal. Elements past Kr have def2's scalar-relativistic core potentials, and there is no other relativity, no spin–orbit coupling and no counterpoise correction. The second continuum is C-PCM, with 1.2 times the van der Waals radii (1.32 Å for H, and at least 2.4 Å for metals) and no surface tensions. The values in a vacuum are on the same structures. There most ions with two or more negative charges don't bind their last electrons, which only the basis holds in. Open shells are unrestricted. Several fillings of the centre's open shell were tried where its levels lie close.", "water": "With outer waters, a water molecule's chemical potential is the step from (H₂O)₁₂ to (H₂O)₁₃, by the means of about 16 searches of each. Without them, it's that of one molecule in the continuum, at 55.34 mol/L.", "properties": "Charges, spins and Wiberg's bond orders are of ωB97M-V's orbitals in SMD, in intrinsic atomic orbitals that are built on the free atoms' Hartree–Fock orbitals. The frontier levels are that calculation's too, where the lowest empty one is often a diffuse state, and the dipole is about the centre of mass.", "tests": "Of 464 species that were searched again with twice the starts, 13 came out over 14 kJ/mol lower with outer waters, which is 2.5 powers of ten in a constant, and 13 as much higher. The largest fall was 25 kJ/mol. Of 925 searches of outer waters on ions that had several, 1 ended over 25 kJ/mol above their middle one, or the lower of two. Such a stray is left out, but wouldn't be noticed in a complex with a ligand, which nearly always has only one. In 189 reactions with no outer waters, ωB97M-V/def2-QZVPPD was 2.9 kJ/mol from the main method on average (4.2% of their free energies' mean size). In 189 reactions with no outer waters, ωB97M-V by Psi4 was 0.9 kJ/mol from the main method on average (1.3% of their free energies' mean size).", "runs": "The runs below include those on rival forms, whose warnings needn't apply to the forms that are used."}, "results": [{"model": "with 12 outer waters", "equation": "[Fe(C₃H₂O₄)(H₂O)₄] + C₃H₂O₄²⁻ ⇌ [Fe(C₃H₂O₄)₂(H₂O)₂]²⁻ + 2 H₂O", "known_error": "Against 553 binding constants that were measured, or follow from measured constants, ωB97M-V's values with 12 outer waters were 2.5 powers of ten off on average (50% of their mean size), with a mean error of +1.8. The other methods' average misses were: PBE0-D3(BJ) 3.3, r²SCAN-D4 2.9, CCSD(T) 2.5 (on 131). Between like-charged cases that differ only in the ion or the ligand, the 2741 changes were off by 67% of their measured mean size, and 92% of the 1754 of a power of ten or more had the right sign. Within one oxidation state, the 2708 changes were off by 67% of their measured mean size, and 92% of the 1736 of a power of ten or more had the right sign. The check of ωB97M-V, whose marks were 2 powers of ten, 50% and 85%, was missed. For the 172 with a ligand that we class, like this one, as binding by two donors, the mean error was +2.3, with a standard deviation of 1.8. For the 9 with this case's charges, the mean error was +1.2, with a standard deviation of 2.5. For the 8 with this ion, the mean error was +4.6, with a standard deviation of 3.8. For the 6 with this ligand, the mean error was +1.2, with a standard deviation of 2.1.", "scatter": "Independent searches of one solute's outer waters scatter by about 6 kJ/mol, which here is a standard deviation of about 1.5 in the value.", "log₁₀ K of binding": {"ωB97M-V": 4.5, "PBE0-D3(BJ)": 5.4, "r²SCAN-D4": 5.0}, "agreement": "The 3 methods agree in sign, and span 0.9, or 20% of ωB97M-V's value. They share the structures and the model of the water, whose errors aren't in that spread."}, {"model": "with no outer waters", "equation": "[Fe(C₃H₂O₄)(H₂O)₄] + C₃H₂O₄²⁻ ⇌ [Fe(C₃H₂O₄)₂(H₂O)₂]²⁻ + 2 H₂O", "known_error": "Against 553 binding constants that were measured, or follow from measured constants, ωB97M-V's values with no outer waters were 9.3 powers of ten off on average (185% of their mean size), with a mean error of +9.3. The other methods' average misses were: PBE0-D3(BJ) 10.0, r²SCAN-D4 10.1, LC-ωPBE-D3(BJ) 10.4, CCSD(T) 9.1 (on 188). Between like-charged cases that differ only in the ion or the ligand, the 2741 changes were off by 121% of their measured mean size, and 93% of the 1754 of a power of ten or more had the right sign. Within one oxidation state, the 2708 changes were off by 120% of their measured mean size, and 93% of the 1736 of a power of ten or more had the right sign. The check of ωB97M-V, whose marks were 2 powers of ten, 50% and 85%, was missed. For the 172 with a ligand that we class, like this one, as binding by two donors, the mean error was +9.8, with a standard deviation of 4.6. For the 9 with this case's charges, the mean error was +9.2, with a standard deviation of 4.6. For the 8 with this ion, the mean error was +8.9, with a standard deviation of 8.7. For the 6 with this ligand, the mean error was +11.8, with a standard deviation of 3.9.", "log₁₀ K of binding": {"ωB97M-V": 10.3, "PBE0-D3(BJ)": 10.1, "r²SCAN-D4": 10.8, "LC-ωPBE-D3(BJ)": 10.4}, "agreement": "The 4 methods agree in sign, and span 0.7, or 7% of ωB97M-V's value. They share the structures and the model of the water, whose errors aren't in that spread.", "in_another_continuum": {"ωB97M-V in C-PCM": 14.2}}], "free_energy's_parts_kJ_per_mol": {"ωB97M-V energy in a vacuum": -407.9, "ωB97M-V SMD solvation": 353.8, "B3LYP-D4 nuclear motion, with spin and symmetry": -4.6, "total with no outer waters": -58.6, "ωB97M-V change to the model with outer waters": 32.9, "total with 12 outer waters": -25.7}, "species": [{"species": "[Fe(C₃H₂O₄)(H₂O)₄]", "spin": "quintet", "spins_tried": ["quintet"], "ωB97M-V_⟨S²⟩": 6.006, "coordination_number": 6, "shape": "octahedral", "opposite_each_other": ["H₂O and H₂O", "H₂O and carboxyl O of C₃H₂O₄", "H₂O and carboxyl O of C₃H₂O₄"], "bonds_to_the_centre": [{"donor": "carboxyl O of C₃H₂O₄", "B3LYP-D4_lengths_Å": [2.031, 2.106], "ωB97M-V_bond_orders": [0.24, 0.18]}, {"donor": "H₂O", "B3LYP-D4_lengths_Å": [2.171, 2.189, 2.206, 2.214], "ωB97M-V_bond_orders": [0.15, 0.15, 0.14, 0.14]}], "ωB97M-V_charges_e": {"Fe": 1.42, "C₃H₂O₄": -1.74, "H₂O, on average": 0.08}, "ωB97M-V_spin_on_the_centre": 3.78, "most_positive_proton": {"on": "O", "ωB97M-V_charge_e": 0.432, "B3LYP-D4_bond_length_Å": 0.971}, "ωB97M-V_levels_eV": {"highest filled": -8.297, "lowest empty": 0.497}, "ωB97M-V_dipole_D": 26.75, "ωB97M-V_SMD_solvation_energy_kJ_per_mol": -342.4, "B3LYP-D4_zero_point_energy_kJ_per_mol": 395.0, "symmetry_number": 2, "searched": {"relaxations by the learned potential": 660, "constitutions ranked by DFT": 91, "forms that DFT began to relax": 10}, "other_forms": [{"form": "[Fe(C₃H₂O₄)(H₂O)₅]", "spin": "quintet", "shape": "octahedral", "donors": {"carboxyl O of C₃H₂O₄": 1, "H₂O": 5}, "free_energy_above_it_with_no_outer_waters_kJ_per_mol": {"ωB97M-V": 22.3, "PBE0-D3(BJ)": 21.8, "r²SCAN-D4": 18.5, "LC-ωPBE-D3(BJ)": 27.3}}, {"form": "[Fe(C₃H₂O₄)(H₂O)₃]", "spin": "quintet", "shape": "trigonal bipyramidal", "donors": {"carboxyl O of C₃H₂O₄": 2, "H₂O": 3}, "free_energy_above_it_with_no_outer_waters_kJ_per_mol": {"ωB97M-V": 8.9, "PBE0-D3(BJ)": 3.7, "r²SCAN-D4": 7.3, "LC-ωPBE-D3(BJ)": 2.6}}], "its_clusters_with_outer_waters": [{"hydrogen_bonds_given_to_the_outer_waters": 8, "hydrogen_bonds_taken_from_them": 5, "ωB97M-V_charge_on_them_e": 0.16, "B3LYP-D4_bonds_to_the_centre_Å": {"carboxyl O of C₃H₂O₄": [2.087, 2.124], "H₂O": [2.157, 2.162, 2.187, 2.238]}, "ωB97M-V_chemical_potential_less_that_with_no_outer_waters_kJ_per_mol": -25.8}]}, {"species": "C₃H₂O₄²⁻", "spin": "singlet", "ωB97M-V_most_negative_donor's_charge_e": -0.79, "ωB97M-V_levels_eV": {"highest filled": -9.178, "lowest empty": 1.145}, "ωB97M-V_dipole_D": 4.65, "ωB97M-V_SMD_solvation_energy_kJ_per_mol": -908.0, "B3LYP-D4_zero_point_energy_kJ_per_mol": 134.9, "symmetry_number": 1, "searched": {"relaxations by the learned potential": 176, "constitutions ranked by DFT": 1, "forms that DFT began to relax": 2}, "its_clusters_with_outer_waters": [{"hydrogen_bonds_given_to_the_outer_waters": 0, "hydrogen_bonds_taken_from_them": 9, "ωB97M-V_charge_on_them_e": -0.65, "ωB97M-V_chemical_potential_less_that_with_no_outer_waters_kJ_per_mol": -29.5}, {"hydrogen_bonds_given_to_the_outer_waters": 0, "hydrogen_bonds_taken_from_them": 9, "ωB97M-V_charge_on_them_e": -0.65, "ωB97M-V_chemical_potential_less_that_with_no_outer_waters_kJ_per_mol": -34.2}, {"hydrogen_bonds_given_to_the_outer_waters": 0, "hydrogen_bonds_taken_from_them": 9, "ωB97M-V_charge_on_them_e": -0.63, "ωB97M-V_chemical_potential_less_that_with_no_outer_waters_kJ_per_mol": -34.3}]}, {"species": "[Fe(C₃H₂O₄)₂(H₂O)₂]²⁻", "spin": "quintet", "spins_tried": ["quintet"], "ωB97M-V_⟨S²⟩": 6.006, "coordination_number": 6, "shape": "octahedral", "opposite_each_other": ["H₂O and carboxyl O of C₃H₂O₄", "H₂O and carboxyl O of C₃H₂O₄", "carboxyl O of C₃H₂O₄ and carboxyl O of C₃H₂O₄"], "bonds_to_the_centre": [{"donor": "carboxyl O of C₃H₂O₄", "B3LYP-D4_lengths_Å": [2.071, 2.072, 2.138, 2.139], "ωB97M-V_bond_orders": [0.21, 0.21, 0.17, 0.17]}, {"donor": "H₂O", "B3LYP-D4_lengths_Å": [2.239, 2.24], "ωB97M-V_bond_orders": [0.12, 0.12]}], "ωB97M-V_charges_e": {"Fe": 1.4, "C₃H₂O₄, on average": -1.77, "H₂O, on average": 0.07}, "ωB97M-V_spin_on_the_centre": 3.77, "most_positive_proton": {"on": "O", "ωB97M-V_charge_e": 0.426, "B3LYP-D4_bond_length_Å": 0.97}, "ωB97M-V_levels_eV": {"highest filled": -7.791, "lowest empty": 0.749}, "ωB97M-V_dipole_D": 13.0, "ωB97M-V_SMD_solvation_energy_kJ_per_mol": -835.0, "B3LYP-D4_zero_point_energy_kJ_per_mol": 407.7, "symmetry_number": 1.0, "searched": {"relaxations by the learned potential": 616, "constitutions ranked by DFT": 64, "forms that DFT began to relax": 18}, "other_forms": [{"form": "[Fe(C₃H₂O₄)₂(H₂O)]²⁻", "spin": "quintet", "shape": "square pyramidal", "donors": {"carboxyl O of C₃H₂O₄": 4, "H₂O": 1}, "free_energy_above_it_with_no_outer_waters_kJ_per_mol": {"ωB97M-V": 9.8, "PBE0-D3(BJ)": 2.4, "r²SCAN-D4": 6.5, "LC-ωPBE-D3(BJ)": 2.3}}, {"form": "[Fe(C₃H₂O₄)₂]²⁻", "spin": "quintet", "shape": "tetrahedral", "donors": {"carboxyl O of C₃H₂O₄": 4}, "free_energy_above_it_with_no_outer_waters_kJ_per_mol": {"ωB97M-V": 19.7, "PBE0-D3(BJ)": 5.4, "r²SCAN-D4": 11.8, "LC-ωPBE-D3(BJ)": 5.9}}], "B3LYP-D4_harmonic_wavenumbers_cm⁻¹": "25 32 32 36 59 70 74 83 88 99 106 112 115 140 155 170 193 200 226 258 261 299 304 342 345 406 407 444 447 464 481 566 569 657 658 707 709 819 820 950 951 963 964 973 974 1158 1159 1282 1283 1352 1356 1404 1407 1436 1445 1573 1577 1580 1581 1594 1608 3054 3056 3155 3155 3759 3760 3836 3836", "B3LYP-D4_atoms_Å": "Fe 0.000 0.000 0.000; O 1.533 -0.138 -1.486; C 1.358 -0.421 -2.716; O 2.288 -0.504 -3.550; C -0.078 -0.648 -3.202; C -0.896 -1.642 -2.375; O -0.985 -1.444 -1.113; O -1.463 -2.588 -2.960; H -0.591 0.327 -3.129; H -0.071 -0.957 -4.252; O -1.153 1.621 -0.783; C -0.743 2.816 -0.953; O -1.452 3.733 -1.425; C 0.710 3.135 -0.581; C 1.140 2.678 0.814; O 0.982 1.443 1.116; O 1.643 3.512 1.594; H 1.344 2.594 -1.304; H 0.895 4.209 -0.693; O 1.109 -1.580 1.134; O -1.573 -0.210 1.581; H 2.069 -1.555 0.995; H -2.460 0.037 1.275; H 0.994 -1.560 2.097; H -1.674 -1.104 1.945", "its_clusters_with_outer_waters": [{"hydrogen_bonds_given_to_the_outer_waters": 4, "hydrogen_bonds_taken_from_them": 9, "ωB97M-V_charge_on_them_e": -0.4, "B3LYP-D4_bonds_to_the_centre_Å": {"carboxyl O of C₃H₂O₄": [2.072, 2.101, 2.148, 2.161], "H₂O": [2.191, 2.201]}, "ωB97M-V_chemical_potential_less_that_with_no_outer_waters_kJ_per_mol": -43.5}], "the_first_cluster's_B3LYP-D4_atoms_Å": "Fe 0.000 0.000 0.000; O 1.643 0.038 -1.383; C 1.664 -0.371 -2.588; O 2.690 -0.368 -3.308; C 0.356 -0.859 -3.209; C -0.468 -1.833 -2.375; O -0.626 -1.615 -1.137; O -0.997 -2.817 -2.958; H -0.277 0.036 -3.343; H 0.549 -1.283 -4.199; O -1.192 1.385 -1.154; C -0.968 2.632 -1.278; O -1.794 3.444 -1.758; C 0.388 3.157 -0.805; C 0.636 2.900 0.680; O 0.647 1.684 1.078; O 0.824 3.876 1.437; H 1.166 2.616 -1.367; H 0.468 4.228 -1.013; O 1.119 -1.323 1.341; O -1.738 -0.254 1.327; H 2.042 -1.026 1.549; H -2.249 0.591 1.441; H 0.664 -1.406 2.205; H -1.452 -0.533 2.227; O 5.171 0.382 -2.486; H 4.267 0.084 -2.774; H 5.670 -0.435 -2.343; O 0.304 3.873 4.120; H 0.521 3.895 3.153; H 0.970 4.438 4.539; O -3.742 -1.776 0.079; H -2.992 -1.366 0.564; H -3.377 -2.582 -0.353; O -3.531 0.149 -1.936; H -3.652 -0.558 -1.260; H -2.662 0.557 -1.711; O -2.779 -4.020 -1.278; H -3.477 -4.402 -1.831; H -2.132 -3.621 -1.917; O 3.762 1.284 -0.237; H 2.954 0.891 -0.655; H 4.456 1.059 -0.894; O -4.276 2.611 -0.862; H -3.458 3.008 -1.249; H -4.253 1.700 -1.236; O 3.636 -0.425 1.862; H 3.781 0.206 1.106; H 4.308 -1.114 1.748; O 1.050 1.200 3.751; H 0.776 2.064 4.126; H 0.967 1.356 2.777; O -0.461 -0.999 3.624; H -0.677 -1.456 4.450; H 0.044 -0.175 3.865; O -0.664 -3.453 -5.595; H -1.170 -4.273 -5.694; H -0.771 -3.208 -4.642; O -3.098 2.070 1.565; H -3.785 2.046 2.248; H -3.579 2.273 0.721"}], "run_times": ["a search by a learned potential (OrbMol-v2, with a cheap continuum), with single points by B3LYP-D4 in C-PCM water in PySCF (25 atoms): 532 s on 16 vCPUs (Intel Xeon).", "relaxation of the likeliest forms by B3LYP-D4 in C-PCM water, in PySCF, 4 runs (22 to 28 atoms): 479 to 4,611 s each on 16 vCPUs (AMD EPYC).", "a search by a learned potential (OrbMol-v2, with a cheap continuum), with single points and forces by B3LYP-D4 in C-PCM water in PySCF, 3 runs (25 to 31 atoms): 1,098 to 2,685 s each on 16 vCPUs (AMD EPYC).", "a search by a learned potential (OrbMol-v2, with a cheap continuum), with single points by B3LYP-D4 in C-PCM water in PySCF, 2 runs (3 to 9 atoms): 18 to 68 s each on 8 vCPUs (AMD EPYC).", "relaxation of the likeliest forms by B3LYP-D4 in C-PCM water, in PySCF, 2 runs (3 to 9 atoms): 17 to 71 s each on 4 vCPUs (AMD EPYC).", "vibrations by B3LYP-D4 in C-PCM water, in PySCF, 2 runs (3 to 9 atoms): 5 to 139 s each on 4 vCPUs (AMD EPYC).", "def2-TZVPD single points in PySCF, in four functionals in SMD water, and in ωB97M-V also in C-PCM and a vacuum, 6 runs (3 to 22 atoms): 11 to 1,135 s each on 4 vCPUs (AMD EPYC, Intel Xeon).", "def2-TZVPD single points in PySCF, in four functionals in SMD water, and in ωB97M-V also in C-PCM and a vacuum, 7 runs (19 to 28 atoms): 690 to 2,300 s each on 8 vCPUs (AMD EPYC, Intel Xeon).", "vibrations by B3LYP-D4 in C-PCM water, in PySCF, 5 runs (19 to 25 atoms): 588 to 1,308 s each on 16 vCPUs (AMD EPYC, Intel Xeon).", "a search of outer waters by a learned potential (OrbMol-v2, with a cheap continuum), 5 runs (45 to 61 atoms): 874 to 1,486 s each on 32 vCPUs (AMD EPYC).", "relaxation with outer waters by B3LYP-D4 in C-PCM water, in PySCF, 3 runs (58 to 61 atoms): 1,701 to 2,360 s each on 32 vCPUs (AMD EPYC, Intel Xeon).", "vibrations with outer waters by B3LYP-D4 in C-PCM water, in PySCF, 13 runs (45 to 61 atoms): 1,426 to 3,863 s each on 32 vCPUs (AMD EPYC, Intel Xeon).", "def2-TZVPD single points in PySCF, in three functionals in SMD water, 2 runs (58 to 61 atoms): 1,428 to 1,579 s each on 32 vCPUs (AMD EPYC, Intel Xeon).", "relaxation with outer waters by B3LYP-D4 in C-PCM water, in PySCF, 3 runs (45 atoms): 764 to 1,092 s each on 16 vCPUs (AMD EPYC, Intel Xeon).", "def2-TZVPD single points in PySCF, in three functionals in SMD water, 3 runs (45 atoms): 601 to 664 s each on 16 vCPUs (AMD EPYC).", "a search by a learned potential (OrbMol-v2, with a cheap continuum and a closed-shell stand-in for the centre), with single points and forces by B3LYP-D4 in C-PCM water in PySCF (31 atoms): 2,877 s on 16 vCPUs (AMD EPYC).", "vibrations by B3LYP-D4 in C-PCM water, in PySCF (25 atoms): 750 s on 32 vCPUs (AMD EPYC).", "a search of outer waters by a learned potential (OrbMol-v2, with a cheap continuum), with a closed-shell stand-in for the centre (61 atoms): 1,692 s on 32 vCPUs (AMD EPYC)."]}